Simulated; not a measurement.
{"formula": "Cu2HgGeS4", "space_group": "I-42m", "property": "core-level shift in X-ray photoemission", "of": {"line": "Ge 3d", "reference": "germanium, in space group 227"}, "method": {"name": "r²SCAN without spin–orbit coupling, with a core electron taken out of one atom in a supercell of 64 atoms, and the valence electrons relaxed (ΔSCF). Our own script subtracts the reference crystal's result", "program": "VASP 6.6.1, with our DFT code and pydefect 0.10.1 for a charged supercell's images", "known_error": "In our tests on 31 lines of mostly covalent crystals with a gap and no oxygen or halogen, it missed the measured shifts by 0.3 eV on average, usually too high, and by about 0.9 in diamond, AlN and ZnS, while in ionic oxides most shifts were about 1 eV too high."}, "notes": ["The hole leaves the supercell charged. The screening part includes a correction of +0.18 eV for its periodic images, with the electrons' permittivity of 10.4 to 10.8 that our DFT code gives in r²SCAN.", "Counted from the valence band's top, as the known error's measurements of such crystals are too, a shift tells as much of that top as of the atom's charge. Counted from the Fermi level, as most spectra are, the line would lie higher by up to that top's real distance from the conduction band. The top is r²SCAN's, whose error differs between kinds of state, so a small shift between two crystals with unlike tops may be the functional's.", "The reference is counted from its valence band's top, so the shift is higher than it would be from its Fermi level, by up to its gap. The reference's hole is corrected for its periodic images, and that is subtracted with it.", "A positive shift is a higher binding energy than the reference's. The initial-state part is from the level's depth in the ground state, and the screening part is positive where the hole is screened less well than in the reference. Satellites, vibrations and surfaces are left out.", "The level's depth is from the crystal's own cell, and the screening part from two runs of the supercell with the same settings, with the hole and without. There the hole's atom is a species of its own, and the others may have softer PAW files.", "The reference was calculated at its measured structure.", "The remaining notes are on the crystal's structure and ground state.", "The ground state's two gaps alone don't show whether spin–orbit coupling has inverted the bands.", "r²SCAN puts Cu's and Ag's filled d levels too high, so such a compound's gap is typically 0.6 to 1.1 eV too narrow, and can close."], "values": {"binding_energy_from_the_valence_band_top_eV": 30.43, "binding_energy_shift_eV": 1.07, "initial_state_part_eV": 1.02, "screening_part_eV": 0.05, "counted_from": "the valence band's top", "reference_counted_from": "the valence band's top"}, "structure": {"cell": {"a": 5.507, "c": 10.492}, "sites": [["Cu", "4d", 0, 0.5, 0.25], ["Hg", "2a", 0, 0, 0], ["Ge", "2b", 0, 0, 0.5], ["S", "8i", 0.2251, 0.2251, 0.365]], "relaxed_in": "r²SCAN", "starting_structure": "a measured one from the Crystallography Open Database"}, "ground_state": {"method": "r²SCAN", "program": "our DFT code", "energy_above_hull_meV_per_atom": 0, "magnetic_order": "none"}, "run_times": {"this_property": ["Our DFT code, r²SCAN DFPT permittivity and Born charges with their ground state (8 atoms, 200 k-points, 10×10×10 k-mesh for the density and further k-points of its own for the field's response): 38 s on 16 vCPUs (AMD EPYC).", "Our DFT code, r²SCAN DFPT permittivity and Born charges with their ground state (2 atoms, 9×9×9 k-mesh, 9×9×9 k-mesh for the density and further k-points of its own for the field's response): 6 s on 4 vCPUs (AMD EPYC).", "pydefect, image-charge correction, 2 runs: 2 to 3 s each on 4 vCPUs.", "Its runs, timed or not, include those on its reference."]}}